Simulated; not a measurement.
{"formula": "Sr7Nb6O21", "space_group": "R-3", "property": "pair of antisites", "of": {"defect": "Nb and Sr on each other's sites", "charge": 0}, "method": {"name": "r²SCAN supercell, relaxed in a fixed cell", "program": "dft", "known_error": "It wasn't checked against measurement; in our tests larger cells changed it by up to 0.52 eV, and may change it by more where the two atoms aren't neighbours or leave their sites."}, "notes": ["Two nearby atoms of unlike elements, from among Nb and Sr, were exchanged in a supercell of 102 atoms that repeats every 9.8 Å, and all atoms were relaxed in the fixed cell.", "An element's sites are numbered in the order in which the structure lists them."], "values": {"energy_to_exchange_two_nearby_atoms_eV": 3.64}, "structure": {"cell": {"a": 5.679, "c": 48.53}, "sites": [["Sr", "3a", 0, 0, 0], ["Sr", "6c", 0, 0, 0.1525], ["Sr", "6c", 0, 0, 0.2327], ["Sr", "6c", 0, 0, 0.3837], ["Nb", "6c", 0, 0, 0.0728], ["Nb", "6c", 0, 0, 0.3095], ["Nb", "6c", 0, 0, 0.457], ["O", "9e", 0.5, 0, 0], ["O", "18f", 0.0048, 0.4623, 0.2398], ["O", "18f", 0.001, 0.4388, 0.1404], ["O", "18f", 0.0054, 0.5243, 0.6196]], "relaxed_in": "r²SCAN", "starting_structure": "a measured one from the Crystallography Open Database"}, "ground_state": {"method": "r²SCAN", "program": "dft", "energy_above_hull_meV_per_atom": 0, "magnetic_order": "none"}, "notes_on_the_results": {"notes": ["The cheapest pair is Nb1–Sr3 (3.55 Å), whose exchange takes 3.64 eV.", "The mean distance to the atoms that were nearest to each site goes from 2.00 to 2.39 Å with Sr on Nb1's site (6 O) and from 2.60 to 2.03 Å with Nb on Sr3's site (6 O, which end at 1.85 to 2.20 Å). The distances that shorten by 0.4 Å or more, to under 3.6 Å, are 1 Nb–O from 2.63 to 1.85 Å, 3 Nb–O from 2.61 to 1.99 Å, 1 Nb–O from 2.56 to 2.13 Å, 1 O–Sr from 3.32 to 2.79 Å, 1 O–Sr from 4.12 to 3.06 Å, 1 Nb–O from 4.29 to 3.54 Å and 11 more, which may include new bonds. In all, 6 O move by 0.6 to 1.2 Å.", "A learned potential (PET-OMat) finds the crystal itself ready to distort, which may be its own error, so DFT started from the undistorted crystal. Other minima weren't looked for, and one may be lower. Also relaxed: Nb1–Sr2 (3.87 Å), 0.67 eV higher; Nb1–Sr4 (3.45 Å), 0.97 eV higher; Nb2–Sr3 (3.73 Å), 1.06 eV higher; Nb3–Sr2 (3.57 Å), 1.07 eV higher; Nb2–Sr2 (7.05 Å), 1.18 eV higher; Nb2–Sr4 (3.52 Å), 1.28 eV higher; Nb2–Sr2 (7.62 Å), 1.41 eV higher; Nb1–Sr1 (3.53 Å), 1.59 eV higher; Nb2–Sr4 (3.60 Å), 1.64 eV higher; Nb2–Sr1 (3.48 Å), 1.71 eV higher; Nb3–Sr3 (3.46 Å), 1.96 eV higher; Nb3–Sr4 (3.56 Å), 4.32 eV higher; and 1 more. That comparison is only on the relaxation's coarser k-points.", "The remaining notes are on the crystal's structure and ground state.", "The ground state's Fermi level lies about 0.4 eV above a gap of about 3.0 eV, with 2 electrons between them for every 34 atoms."]}, "run_times": {"this_property": ["The learned potential PET-OMat, relaxations of a supercell with an antisite pair (102 atoms, 14 defect positions): 2.5 min on 16 vCPUs (AMD EPYC).", "r²SCAN relaxation in a fixed cell, 17 runs (102 atoms, 18 k-points): from 4.9 min (12 steps) to 10 min (26 steps) on 16 vCPUs (AMD EPYC), summing to 2.0 h.", "r²SCAN single point, 19 runs: from 15 s (34 atoms, 54 k-points) to 8.6 min (102 atoms, 18 k-points, spin-polarised) on 16 vCPUs (AMD EPYC), summing to 76 min.", "r²SCAN relaxation in a fixed cell, 9 runs (102 atoms, 18 k-points): from 2.8 min (8 steps) to 19 min (spin-polarised, 15 steps) on 16 vCPUs (AMD EPYC), summing to 1.9 h.", "r²SCAN single point, 8 runs (102 atoms): from 3.0 min (18 k-points, spin-polarised) to 7.7 min (120 k-points) on 16 vCPUs (AMD EPYC), summing to 35 min.", "Together these used 93 vCPU-hours.", "Its runs, timed or not, include those on the perfect crystal."]}}